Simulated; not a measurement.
{"formula": "SrMg3In4", "space_group": "P4/mmm", "property": "orbital make-up of the electronic states", "method": {"name": "r²SCAN, with Löwdin's projections of the states", "program": "our DFT code", "known_error": "In our tests on 61 crystals, our DFT code and VASP agreed within 0.05 eV on a centre and 1 point on a share nine times in ten, but another choice of orbitals often changes a share by 10 to 60% of itself, and typically moves a centre by 0.1 eV, or by 0.3 for an early metal's d and 0.7 for a metal's p."}, "notes": ["Our DFT code projects the states on free atoms' orbitals, made orthogonal by Löwdin's method, and our own script averages over energy, so counts and shares are approximate.", "A shell's centre is the mean energy of the middle 80% of its filled states, over all its element's atoms, and its marks are the means around their 10% and 90% points. Its count includes its share of the bonds, so a formally empty shell has one too.", "Energies are from the Fermi level, and states are counted down to −17 eV. A shell may have gaps between its marks, so its centre is a mean and needn't be a level. Weight in a distant band can pull a mark far out, and the centre too.", "Densities of states are of both spins, and are converged to about 5%, except beside narrow peaks and in dips. Those at the Fermi level are averaged over about 0.1 eV, so beside a steep edge they take in its tail.", "The rest of the states lies in shells that aren't named, such as most elements' outer s, or in no orbital, as between the atoms. Most metals' empty p shells aren't projected on, so their neighbours' counts and shares take in part of that weight.", "The empty d shell of Sr is projected on for the shares, and not for the counts.", "The d shell of Sr is wide enough to take in part of the neighbours' states, so its weight at the Fermi level can be too high.", "These states are calculated without spin–orbit coupling, which would split In 5p."], "values": {"filled_shells": {"In 5s": {"electrons_per_atom": 1.6, "centre_eV": -5.2, "lower_mark_eV": -7.7, "upper_mark_eV": -1.6}, "In 5p": {"electrons_per_atom": 2.7, "centre_eV": -2.44, "lower_mark_eV": -6.0, "upper_mark_eV": -0.5}}, "states_at_the_fermi_level_per_eV_per_atom": 0.33, "mean_states_per_eV_per_atom_in_ranges_from_the_fermi_level": {"−1.5 to 0 eV": 0.42, "−0.3 to 0 eV": 0.37, "0 to 0.3 eV": 0.36, "0 to 1.5 eV": 0.41}, "shares_at_the_fermi_level_percent": {"In 5p": 57, "Sr 4d": 14, "In 5s": 12, "the rest": 16}, "states_at_the_fermi_level_per_eV_per_atom_of_its_element": {"Sr 4d": 0.38, "In 5s": 0.083, "In 5p": 0.38}}, "structure": {"cell": {"a": 5.05, "c": 7.907}, "sites": [["Sr", "1a", 0, 0, 0], ["Mg", "1b", 0, 0, 0.5], ["Mg", "1c", 0.5, 0.5, 0], ["Mg", "1d", 0.5, 0.5, 0.5], ["In", "4i", 0, 0.5, 0.2771]], "relaxed_in": "r²SCAN", "starting_structure": "a calculated one from the Alexandria database"}, "ground_state": {"method": "r²SCAN", "program": "our DFT code", "energy_above_hull_meV_per_atom": 88, "magnetic_order": "none"}, "notes_on_the_results": {"notes": ["Within 1.5 eV of the Fermi level the density of states, per eV and atom and averaged over about 0.1 eV, is highest (0.49) at −0.95 eV. Within 1.5 eV of the Fermi level it is lowest (0.33) at the Fermi level.", "The remaining notes are on the crystal's structure and ground state.", "The crystal's relaxation began in space group Pmma with 16 atoms in the primitive cell, and ended within 0.03 Å of the higher symmetry of space group P4/mmm."]}, "run_times": {"this_property": ["Our DFT code, r²SCAN single point with density of states, 2 runs (8 atoms, 245 k-points, 1,521-point k-mesh for the density of states): 8 to 14 s each on 16 vCPUs.", "Of these, the runs added for the analysis of the shells (methods run: r²SCAN) used 3.7 vCPU-minutes.", "Of these, the runs added for the analysis of the Fermi level (methods run: r²SCAN) used 2.1 vCPU-minutes.", "A calculation may also rest on runs that weren't added for it."]}}